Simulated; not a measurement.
{"formula": "ZnZrF6", "space_group": "Fm-3m", "property": "elastic stiffness", "method": {"name": "r²SCAN, from the stresses under strains of about 1% with the atoms relaxed, at 0 K", "program": "dft", "known_error": "In our tests of r²SCAN on semiconductors and insulators without moments, the bulk modulus was typically 6% from the measured one (167 crystals), and the shear modulus 4%, mostly too high (57)."}, "notes": ["The constants are the independent ones, in Voigt's notation.", "The first three moduli are a polycrystal's, as Hill's means of Reuss's and Voigt's bounds, and they give the sound speeds and the Debye temperature. The hydrostatic bulk modulus is a single crystal's, in the limit of zero pressure. The minimum conductivity is Cahill's estimate of what vibrations alone would carry in the same solid fully disordered, at high temperature, and isn't the crystal's.", "An elastically stable crystal can still have unstable vibrations.", "The remaining notes are on the crystal's structure and ground state.", "The gap of a halide in r²SCAN is typically 25 to 35% too narrow, by our tests."], "caution": "Some of these results are doubtful; see the notes after them.", "values": {"bulk_modulus_GPa": 90.4, "shear_modulus_GPa": 33.4, "young_modulus_GPa": 89.2, "poisson_ratio": 0.34, "elastically_stable": true, "elastic_constants_GPa": {"C11": 193, "C12": 39.2, "C44": 17.6}, "density_g_per_cm3": 3.44, "hydrostatic_bulk_modulus_GPa": 90.4, "bulk_modulus_bounds_GPa": [90.4, 90.4], "shear_modulus_bounds_GPa": [25.5, 41.2], "universal_anisotropy_index": 3.1, "bulk_over_shear_modulus": 2.71, "young_moduli_along_x_y_z_GPa": [179, 179, 179], "linear_compressibilities_along_x_y_z_per_TPa": [3.69, 3.69, 3.69], "longitudinal_sound_speed_km_per_s": 6.26, "transverse_sound_speed_km_per_s": 3.11, "mean_sound_speed_km_per_s": 3.5, "debye_temperature_K": 410, "minimum_lattice_thermal_conductivity_W_per_m_K": 1.1}, "structure": {"cell": {"a": 8.054}, "sites": [["Zn", "4a", 0, 0, 0], ["Zr", "4b", 0.5, 0.5, 0.5], ["F", "24e", 0.2502, 0, 0]], "relaxed_in": "r²SCAN", "starting_structure": "a calculated one from the Materials Project"}, "ground_state": {"method": "r²SCAN", "program": "dft", "energy_above_hull_meV_per_atom": 19, "magnetic_order": "none"}, "notes_on_the_results": {"notes": ["The crystal is so anisotropic that its polycrystal's shear modulus, and what follows from that, is only a rough guide."]}, "run_times": {"this_property": ["r²SCAN relaxation in a fixed cell for the elastic constants, 2 runs (8 atoms, 5×5×5 k-mesh, 3 steps): 9 to 10 s each on 4 vCPUs (AMD EPYC)."]}}